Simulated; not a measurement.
{"formula": "YFe12", "space_group": "I4/mmm", "property": "relaxed structure and formation energy", "method": {"name": "r²SCAN", "program": "dft", "known_error": "On magnetic metals in our tests, it missed measured formation enthalpies by 0.08 eV per atom and volumes by 2% on average. Its competing phases and elements may have used any of our builds. Put on one zero, their energies agreed within 0.13 meV per atom in nine of ten, but about one magnetic run in fifty ended in another state."}, "notes": ["A learned potential took the relaxation's first steps, and DFT finished it. No distortion of lower symmetry was looked for, except any that an order of spins or orbitals brings, so the crystal may be unstable against one.", "The hull is built from a list of measured and predicted phases of these elements, in the same method. Most of those were relaxed by a learned potential and then loosely by DFT, which in a few left the potential's cell as it was.", "In our tests the cohesive energies of 22 transition metals missed by 0.4 eV per atom on average, and a compound carries its elements' errors in proportion.", "The states at the Fermi level are averaged over about 0.1 eV.", "A label such as Fe1 counts that element's sites, in the structure's order.", "The formation energy is relative to hcp Y (ferromagnetic in r²SCAN, unlike the real metal; the moments lower that metal by about 40 meV per Y atom) and ferromagnetic bcc Fe.", "Our list of phases has no other structure of this formula, so none was compared.", "The relaxed crystal is itself among the listed phases, one from the Materials Project.", "r²SCAN puts the magnetic metals Cr, Fe and Co too low in energy beside many of their compounds, so one that has been made can seem unstable, most of all where that element is among its competing phases. In our tests, the formation energies of CoSb, Co₂P, Zr₂Co, HfCo₂, FeGe, FeSi and Cr₃Si lay about 0.1 to 0.2 eV per atom above measured ones, but those of Pt's alloys with Cr or Fe (CrPt₃, FePt, FePt₃ and Fe₃Pt) lay about as far below.", "r²SCAN can give a metal moments that are too large, or that the real one lacks, and can choose the wrong order."], "structure": {"cell": {"a": 8.47, "c": 4.78}, "sites": [["Y", "2a", 0, 0, 0], ["Fe", "8f", 0.25, 0.25, 0.25], ["Fe", "8i", 0.3583, 0, 0], ["Fe", "8j", 0.2729, 0.5, 0]], "relaxed_in": "r²SCAN", "before_relaxation": {"source": "a calculated one from the Materials Project", "space_group": "I4/mmm", "cell": {"a": 8.468, "c": 4.695}, "sites": [["Y", "2a", 0, 0, 0], ["Fe", "8f", 0.25, 0.25, 0.25], ["Fe", "8i", 0.3578, 0, 0], ["Fe", "8j", 0.2735, 0.5, 0]]}}, "values": {"formation_energy_eV_per_atom": 0.026, "energy_above_hull_meV_per_atom": 33, "cohesive_energy_eV_per_atom": 4.6, "band_gap_eV": 0.0, "states_at_fermi_level_per_eV_per_atom": 0.63, "unenhanced_sommerfeld_coefficient_mJ_per_K2_per_mol_of_atoms": 1.5, "density_g_per_cm3": 7.35, "volume_Å3_per_atom": 13.19, "magnetic_order": "ferromagnetic", "kind_of_order_is_decided_in_this_method": true, "net_moment_μB_per_formula_unit": 30.42, "dimensions_of_bonding": 3, "is_polar": false, "nearest_neighbours_Å": {"Fe–Fe": 2.39, "Y–Fe": 3.04}, "neighbours": {"Y": "20 Fe (4 at 3.04, 8 at 3.07 and 8 at 3.22 Å)", "Fe1": "10 Fe (2 at 2.39, 4 at 2.44 and 4 at 2.60 Å) and 2 Y at 3.22 Å [icosahedron]", "Fe2": "13 Fe at 2.40 to 2.93 Å and 1 Y at 3.04 Å", "Fe3": "10 Fe at 2.44 to 2.72 Å and 2 Y at 3.07 Å [distorted icosahedron]"}, "lowest_mixture_of_other_formulas": [{"formula": "Fe", "share_of_atoms": 0.628}, {"formula": "Y6Fe23", "space_group": "Fm-3m", "share_of_atoms": 0.372, "formation_energy_eV_per_atom": -0.017, "structure_is_from": "the Materials Project"}], "energy_above_that_mixture_meV_per_atom": 33}, "run_times": {"relaxation_and_ground_state": ["The learned potential PET-OMat, first guess at the structure, which DFT may not use (13 atoms): 7 s on 4 vCPUs (Intel Xeon).", "r²SCAN single point, 3 runs (spin-polarised): from 34 s (13 atoms, 180 k-points, light settings) to 80 s (26 atoms, 90 k-points, light settings) on 4 vCPUs, summing to 2.7 min.", "r²SCAN relaxation (13 atoms, 256 k-points, spin-polarised, 6 steps): 12 s on 16 vCPUs (AMD EPYC).", "r²SCAN relaxation, 3 runs (spin-polarised): from 2.7 min (13 atoms, 256 k-points, 7 steps) to 18 min (26 atoms, 128 k-points, 13 steps) on 4 vCPUs (Intel Xeon), summing to 26 min.", "r²SCAN single point, 23 runs: from 8 s (13 atoms, 180 k-points, light settings) to 4.3 min (26 atoms, 250 k-points, spin-polarised) on 4 vCPUs, summing to 26 min.", "r²SCAN single point with band energies (13 atoms, 648 k-points, bands at 140 k-points, spin-polarised): 71 s on 4 vCPUs (AMD EPYC).", "Together these used 3.8 vCPU-hours."]}}